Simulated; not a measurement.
{"formula": "SrSnGe", "space_group": "P6_3/mmc", "property": "Bader charges", "method": {"name": "r²SCAN, with Bader's analysis of the density", "program": "our DFT code", "known_error": "In our tests on over 100 crystals, our DFT code's and VASP's mean charges of an element differed by 0.01 e in the median, and by about 0.3 e at most, in perchlorates, where our DFT code's match a calculation with all the electrons."}, "notes": ["A Bader charge is not an oxidation state: in a salt it's usually smaller, and in an alloy it also counts how the atoms share the space.", "Our own script averages the atoms' charges, and gives any maximum of the density on a bond between two like atoms of a non-metal or metalloid to those atoms.", "Electrons between the atoms, as in an electride, count as an atom's unless the density has a maximum there.", "The values leave out spin–orbit coupling."], "caution": "The crystal's structure or ground state is in some doubt; see the notes after the results.", "values": {"mean_charges_e": {"Sr": 1.37, "Sn": -0.47, "Ge": -0.89}, "mean_basin_volumes_Å3": {"Sr": 21.7, "Sn": 35.7, "Ge": 30.9}}, "structure": {"cell": {"a": 4.331, "c": 21.753}, "sites": [["Sr", "2a", 0, 0, 0], ["Sr", "2b", 0, 0, 0.25], ["Sn", "4f", "1/3", "2/3", 0.1432], ["Ge", "4f", "1/3", "2/3", 0.5914]], "relaxed_in": "r²SCAN", "starting_structure": "a calculated one from the Alexandria database"}, "ground_state": {"method": "r²SCAN", "program": "our DFT code", "energy_above_hull_meV_per_atom": 49, "magnetic_order": "none"}, "notes_on_the_results": {"notes": ["The remaining notes are on the crystal's structure and ground state.", "Another structure of this formula, one built by analogy with a form of BaSnGe, in space group P3m1, lies 45 meV per atom below the crystal."]}, "run_times": {"this_property": ["Our DFT code, r²SCAN single point with Bader charges (12 atoms, 432 k-points): 42 s on 4 vCPUs (Intel Xeon)."]}}